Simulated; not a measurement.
{"material": "amorphous Sn₆₅Ga₂₇Zn₈ oxide", "family": "amorphous oxide semiconductors", "design": {"base": "Sn", "second": "Zn", "second_percent": 8, "third": "Ga", "third_percent": 27, "fourth": null, "fourth_percent": 0}, "nominal_atomic_percent": {"Ga": 9.69, "O": 64.09, "Sn": 23.34, "Zn": 2.87}, "method": "The learned potential PET-MAD-S 1.6 cooled 6 melts of about 102 atoms (starting temperature 3300 to 3800 K) at 73 to 84 K/ps, with its pressure corrected to DFT's, to 45% of their starting temperature, and then to 300 K in a few ps. r²SCAN+rVV10 then relaxed each glass's atoms and volume at 0 K. Springs kept the hot anions from pairing. So fast a quench leaves more disorder than a real glass has, and the composition may really crystallise or unmix. VASP then calculated the cells in r²SCAN+rVV10 at one k-point, without spin. A cell counts as relaxed if no force is over 0.15 eV/Å. A learned potential proposes how the ions follow a strain or a field, and directions in which it slides are pinned. That can leave one cell's modulus a fifth too high. The moduli are Voigt's averages, an upper bound. Neighbours are counted within 1.32 times the cation's usual distance to its three nearest anions, and their means are over the cations. The mean bond length averages each kind of bond's median. The formation energy is from the elements' crystals and molecules, whose runs had their own cutoff and k-meshes, with no correction. The electrons' responses are plain r²SCAN's. ε∞ is from our DFT code, by perturbation theory on a 3×3×3 mesh, with the cells as VASP had relaxed them. The ions' part of κ is VASP's, with Born charges from a finite field at one k-point. The spectrum is VASP's, of independent electrons on a 3×3×3 mesh, with the empty bands raised by HSE06's shift. Tauc's line is fitted where α is 30,000 to 200,000 per cm, and no gap is given where it ends well below the cells' lowest transitions. The index is at 633 nm, from our DFT code's ε∞, with that spectrum's dispersion.", "check_against_measurements": {"summary": "Against measurements on dense films and bulk glasses of oxides and oxynitrides, this method's mean error, and its root-mean-square error in a change, were: density 1% low and 5% (45 cases); Young's modulus 18% low and 21% (29 cases); index 1% high and 3% (34 cases); dielectric constant κ 3% low and 37% (76 cases); Tauc gap 13% low and 23% (31 cases, and 1 with no value). Over amorphous materials of all sorts, they were 1% high and 2% for 50 bond lengths, and 1% high and 13% for 53 coordination numbers. No formation energy or thermal conductivity was compared. Those cases had ε∞ from VASP's finite field at one k-point, so the index and κ with our DFT code's ε∞ haven't been compared with measurements.", "properties": {"density": {"bar": "met", "least_change_taken_as_resolved": "12%"}, "Young's modulus": {"bar": "missed, with an error in a change of 21% (23% among films), against a bar of 11% and 64% for predicting no change", "least_change_taken_as_resolved": "26%"}, "refractive index": {"bar": "missed, with an error in a change of 4.1% among films, against a bar of 3.5% and 19% for predicting no change", "least_change_taken_as_resolved": "7%"}, "dielectric constant κ": {"bar": "missed, with an error in a change of 37% (45% among films), against a bar of 15% and 90% for predicting no change", "least_change_taken_as_resolved": "57%"}, "mean bond length": {"bar": "missed, with an error in a change of 2.7% among films, against a bar of 2% and 22% for predicting no change", "least_change_taken_as_resolved": "4%"}, "mean coordination number": {"bar": "missed, with an error in a change of 13% (15% among films), against a bar of 10% and 69% for predicting no change", "least_change_taken_as_resolved": "17%"}}}, "density_g_per_cm3": {"mean": 6.238, "standard_error": 0.025, "cells": 6}, "youngs_modulus_gpa": {"mean": 131.213, "standard_error": 2.201, "cells": 6}, "refractive_index": {"mean": 2.08, "standard_error": 0.008, "cells": 4}, "static_dielectric_constant": {"mean": 13.372, "standard_error": 0.236, "cells": 4}, "mean_coordination": {"mean": 5.475, "standard_error": 0.026, "cells": 6}, "mean_bond_length_angstrom": {"mean": 2.024, "standard_error": 0.002, "cells": 6}, "formation_energy_ev_per_atom": {"mean": -1.8, "standard_error": 0.004, "cells": 6}, "reuss_lower_bound_on_youngs_modulus_gpa": 122.799, "neighbours": {"Ga": {"O": {"number": 4.867, "median_distance_angstrom": 1.913}}, "O": {"Ga": {"number": 0.741, "median_distance_angstrom": 1.913}, "Sn": {"number": 2.119, "median_distance_angstrom": 2.064}, "Zn": {"number": 0.211, "median_distance_angstrom": 2.014}}, "Sn": {"O": {"number": 5.839, "median_distance_angstrom": 2.064}}, "Zn": {"O": {"number": 4.611, "median_distance_angstrom": 2.014}}}, "notes_on_the_results": {"remarks": ["HSE06's highest filled and lowest empty levels at Γ, which may be a defect's, lie 2.44, 2.29, 2.36, 2.69 eV apart in the cells. It puts the six levels on each side of the gap 1.16 eV further apart, on average, than r²SCAN does.", "No Tauc gap is given, since the fitted line ends below the cells' lowest transitions.", "The cells' own indices are 2.073, 2.103, 2.076, 2.070, and those cells' mean density is 6.212 g/cm³."]}, "run_times": ["melt and quench on the learned potential PET-MAD-S 1.6, 3 runs (100 to 103 atoms): 2,400 to 3,637 s each on 16 vCPUs (AMD EPYC, Intel Xeon).", "r²SCAN response to a field in our DFT code, 4 runs (100 to 103 atoms): 27 to 32 s each on one H100."]}